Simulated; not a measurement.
{"formula": "Ba2Au5Si2", "space_group": "P4/mmm", "property": "relaxed structure and formation energy", "method": {"name": "r²SCAN", "program": "dft", "known_error": "On alloys and other crystals with few anions or none in our tests, it missed measured formation enthalpies by 0.05 eV per atom and volumes by 1.5% on average. Its competing phases and elements may have used any of our builds. Put on one zero, their energies agreed within 0.13 meV per atom in nine of ten, but about one magnetic run in fifty ended in another state."}, "notes": ["A learned potential took the relaxation's first steps, and DFT finished it. No distortion of lower symmetry was looked for, except any that an order of spins or orbitals brings, so the crystal may be unstable against one.", "The values with spin–orbit coupling rest on a further run, with no atom moved. All the others leave it out.", "The hull is built from a list of measured and predicted phases of these elements, in the same method. Most of those were relaxed by a learned potential and then loosely by DFT, which in a few left the potential's cell as it was.", "In our tests the cohesive energies of 22 transition metals missed by 0.4 eV per atom on average, and a compound carries its elements' errors in proportion.", "The states at the Fermi level are averaged over about 0.1 eV.", "A label such as Ba1 counts that element's sites, in the structure's order.", "The formation energy is relative to bcc Ba, fcc Au and diamond Si.", "Our list of phases has no other structure of this formula, so none was compared."], "values": {"formation_energy_eV_per_atom": -0.561, "energy_above_hull_meV_per_atom": 67, "cohesive_energy_eV_per_atom": 3.95, "band_gap_eV": 0.0, "states_at_fermi_level_per_eV_per_atom": 0.31, "unenhanced_sommerfeld_coefficient_mJ_per_K2_per_mol_of_atoms": 0.73, "density_g_per_cm3": 9.16, "volume_Å3_per_atom": 26.5, "magnetic_order": "none", "formation_energy_with_spin_orbit_eV_per_atom": -0.56, "band_gap_with_spin_orbit_eV": 0.0, "states_at_fermi_level_with_spin_orbit_per_eV_per_atom": 0.32, "dimensions_of_bonding": 3, "is_polar": false, "nearest_neighbours_Å": {"Au–Si": 2.43, "Ba–Au": 3.35}, "neighbours": {"Ba1": "12 Au (4 at 3.40 and 8 at 3.71 Å)", "Ba2": "8 Au at 3.35 Å [distorted cube]", "Au1": "2 Si at 2.43 Å (180° apart) and 4 Ba at 3.40 Å", "Au2": "2 Si at 2.44 Å (161° apart), 4 Ba (2 at 3.35 and 2 at 3.71 Å) and 6 Au (4 at 3.40 and 2 at 3.71 Å)", "Si": "5 Au (1 at 2.43 and 4 at 2.44 Å) [square pyramid]"}, "lowest_mixture_of_other_formulas": [{"formula": "BaAu3Si", "space_group": "P4/nmm", "share_of_atoms": 0.833, "formation_energy_eV_per_atom": -0.612, "structure_is_from": "OQMD"}, {"formula": "Ba2AuSi3", "space_group": "Fddd", "share_of_atoms": 0.111, "formation_energy_eV_per_atom": -0.658, "structure_is_by_analogy": true}, {"formula": "BaAu2", "space_group": "P6/mmm", "share_of_atoms": 0.056, "formation_energy_eV_per_atom": -0.816, "structure_is_from": "the Materials Project"}], "energy_above_that_mixture_meV_per_atom": 67}, "structure": {"cell": {"a": 4.81, "c": 10.307}, "sites": [["Ba", "1a", 0, 0, 0], ["Ba", "1b", 0, 0, 0.5], ["Au", "1c", 0.5, 0.5, 0], ["Au", "4i", 0, 0.5, 0.274], ["Si", "2h", 0.5, 0.5, 0.2354]], "relaxed_in": "r²SCAN", "before_relaxation": {"source": "a calculated one from the Alexandria database", "space_group": "P4/mmm", "cell": {"a": 4.852, "c": 10.396}, "sites": [["Ba", "1a", 0, 0, 0], ["Ba", "1b", 0, 0, 0.5], ["Au", "1c", 0.5, 0.5, 0], ["Au", "4i", 0, 0.5, 0.2734], ["Si", "2h", 0.5, 0.5, 0.2351]]}}, "notes_on_the_results": {"notes": ["No lower state came from starting with parallel spins."]}, "run_times": {"relaxation_and_ground_state": ["The learned potential PET-MAD, first guess at the structure, which DFT may not use (9 atoms): 14 s on 4 vCPUs (AMD EPYC).", "r²SCAN single point, 5 runs (9 atoms): from 7 s (128 k-points, light settings) to 16 s (384 k-points) on 4 vCPUs (AMD EPYC), summing to 59 s.", "r²SCAN relaxation (9 atoms, 192 k-points, 6 steps): 8 s on 16 vCPUs (AMD EPYC).", "r²SCAN single point with band energies (9 atoms, 192 k-points, bands at 121 k-points): 11 s on 16 vCPUs (AMD EPYC).", "r²SCAN single point with density of states (9 atoms, 72 k-points, 576-point k-mesh for the density of states): 20 s on 4 vCPUs (AMD EPYC).", "r²SCAN+SOC single point with density of states (9 atoms, 72 k-points, 576-point k-mesh for the density of states): 21 s on 16 vCPUs (AMD EPYC).", "Together these used 17 vCPU-minutes."]}}